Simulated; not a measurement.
{"formula": "K3SbS4", "space_group": "Cmc2_1", "property": "the electronic and static permittivities, Born charges and optical vibrations at Γ", "method": {"name": "the dielectric response, starting from the crystal as relaxed in r²SCAN0", "program": "our DFT code", "run_in": "r²SCAN0", "by_quantity": ["birefringence: r²SCAN0, of the electrons alone, at long wavelengths; in size", "refractive index: r²SCAN0, of the electrons alone, at long wavelengths"], "in_general": "Perturbation theory gives the electronic permittivity and, except in most magnets, the Born charges. Where it can't take the ground state's functional, another stands in. Harmonic vibrations give the ions' part. Against measurements, r²SCAN's electronic permittivity was typically 5% off (HSE06's 2%), at worst 31% high or 66% low, and the top frequency 3%. Across 120 crystals, r²SCAN's static permittivity was typically 4% off below 20, and 21% above. Our DFT code gives the electrons' response and force constants. A repeat uses VASP. Our own scripts take slopes where runs give only forces or Berry phases, impose symmetry and sum rules, find the modes, and apply Gonze and Lee's formulas.", "caveats": ["Our DFT code calculated the response to a field and the vibrations at Γ by perturbation theory in r²SCAN0, for the relaxed crystal. The force constants come from a coarser k-mesh than usual, and are corrected by the change that r²SCAN shows between the two. The field's k-mesh was a little too coarse. So the response is corrected by two thirds of the change that r²SCAN shows from that mesh to a converged one, since HSE06's electronic permittivity changed by about that share in our tests.", "Those differ slightly, which adds to the error of any difference between the runs, and can by itself fail a check."]}, "caution": "Some of these results are doubtful; see the notes after them.", "values": {"electronic_permittivity": 3.38, "static_permittivity": 7.0, "refractive_index": 1.838, "birefringence": 0.011, "lowest_optical_vibration_at_Γ_in_cm⁻¹": 14, "highest_vibration_at_Γ_without_the_longitudinal_shift_in_cm⁻¹": 397, "highest_vibration_at_Γ_with_the_longitudinal_shift_in_cm⁻¹": 408}, "structure": {"cell": {"a": 10.705, "b": 11.367, "c": 7.704}, "sites": [["K", "4a", 0, 0.1972, 0], ["K", "8b", 0.2202, 0.4649, 0.0069], ["Sb", "4a", 0, 0.2571, 0.501], ["S", "4a", 0, 0.0742, 0.3632], ["S", "4a", 0, 0.407, 0.2938], ["S", "8b", 0.1773, 0.2736, 0.6744]], "relaxed_in": "r²SCAN0", "starting_structure": "a measured one from the Crystallography Open Database"}, "notes_on_the_results": {"notes": ["Our DFT code calculated the response to a field and the vibrations at Γ by perturbation theory in r²SCAN0, for the relaxed crystal. The force constants come from a coarser k-mesh than usual, and are corrected by the change that r²SCAN shows between the two. The field's k-mesh was a little too coarse. So the response is corrected by two thirds of the change that r²SCAN shows from that mesh to a converged one, since HSE06's electronic permittivity changed by about that share in our tests. Uncorrected, its mean is 3.36.", "Electronic permittivity ε∞, with the ions held: 3.39 along a, 3.35 along b and 3.38 along c, with a mean of 3.38. Well below the gap and above the vibrations, the mean gives a refractive index of 1.838, and the birefringence is 0.011.", "Born charges in e, as means over directions: K1 +1.18 (principal values +1.07, +1.10 and +1.37), K2 +1.17 (principal values +1.04, +1.09 and +1.39), Sb +2.85, S1 −1.63 (principal values −2.23, −1.38 and −1.29), S2 −1.61 (principal values −2.22, −1.32 and −1.30), S3 −1.57 (principal values −2.11, −1.33 and −1.26). For a shift and a field along c they are +1.37, +1.09, +2.86, −1.40, −1.85 and −1.57.", "Static permittivity, with the ions free and the cell held: 7.93 along a, 6.37 along b and 6.66 along c, with a mean of 6.99. Of the 3.61 that the ions add to the mean, 0.91 comes from the vibration at 58 cm⁻¹ (kinetic energy 84% K), 0.38 from that at 194 cm⁻¹ (75% S, 13% Sb and 12% K) and 0.37 from that at 84 cm⁻¹ (77% K and 16% Sb). The polar vibrations' mean frequency, weighted by what each adds and taken over inverse squares, is 89 cm⁻¹. That leaves out those under 58 cm⁻¹, which together add only 0.08.", "Optical vibrations at Γ, without the longitudinal shift, run from 14 to 397 cm⁻¹, and number 45. The lowest one's kinetic energy is 74% K and 21% S, and the highest one's 73% S and 26% Sb. With the field that a long polar wave brings, the highest frequency in any direction is 408 cm⁻¹.", "The lowest frequency is too near zero to tell whether the crystal would distort, since for such a vibration a real one under 20 cm⁻¹ can't be told from an imaginary one."], "on_the_method": {"caveats": ["The lowest frequency is too near zero to tell whether the crystal would distort, since for such a vibration a real one under 20 cm⁻¹ can't be told from an imaginary one."]}}, "run_times": {"this_calculation": ["Our DFT code, r²SCAN0 DFPT Γ-point phonons with their ground state (16 atoms, 3×3×3 k-mesh): 47 min on 32 vCPUs (AMD EPYC).", "Our DFT code, r²SCAN DFPT Γ-point phonons with their ground state, 2 runs (16 atoms): 45 s (3×3×3 k-mesh) and 49 s (32 k-points) on 16 vCPUs.", "Our DFT code, r²SCAN0 single point (16 atoms, 16 k-points): 37 s on 16 vCPUs (Intel Xeon).", "Our DFT code, r²SCAN0 DFPT permittivity and Born charges with their ground state (16 atoms, 16 k-points): 16 min on 32 vCPUs (AMD EPYC).", "Our DFT code, r²SCAN DFPT permittivity and Born charges with their ground state (16 atoms, 16 k-points): 81 s on 16 vCPUs (Intel Xeon).", "Our DFT code, r²SCAN DFPT permittivity and Born charges with their ground state (16 atoms, 32 k-points, 32-point k-mesh for the density and further k-points of its own for the field's response): 32 s on 16 vCPUs (Intel Xeon).", "Together these used 35 vCPU-hours."]}}